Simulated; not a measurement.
{"formula": "La2MnScS6", "space_group": "P2_1/c", "property": "effective masses", "method": {"name": "r²SCAN without spin–orbit coupling or phonons, as the bare bands' conductivity masses, averaged over each edge's carriers at 300 K", "program": "The DFT code and BoltzTraP2 26.3.1", "known_error": "We have no test on magnets, whose masses depend strongly on the functional."}, "notes": ["A carrier's mass is the harmonic mean over directions.", "The distance to the next band is the least at one k-point, among the states within 0.1 eV of the edge.", "The masses are averaged over magnetic domains.", "The moments are held in their order, which a real crystal may have lost at 300 K. Another order, even of nearly the same energy, can halve or double a heavy mass.", "The remaining notes are on the crystal's structure and ground state.", "r²SCAN can choose the wrong magnetic order, or give one to a crystal that really has none."], "caution": "Some of these results are doubtful; see the notes after them.", "structure": {"cell": {"a": 6.485, "b": 7.255, "c": 11.347, "beta": 124.62}, "sites": [["La", "4e", 0.2132, 0.1002, 0.7482], ["Mn", "2a", 0, 0, 0], ["Sc", "2d", 0.5, 0, 0.5], ["S", "4e", 0.1282, 0.1833, 0.4455], ["S", "4e", 0.2601, 0.68, 0.4502], ["S", "4e", 0.3486, 0.0219, 0.2393]], "relaxed_in": "r²SCAN", "starting_structure": "a calculated one from the Alexandria database"}, "values": {"electron_mass_mₑ": 0.87, "electron_masses_by_direction_mₑ": {"at 5° from the normal to the ab plane": 0.5, "along b": 1.3, "at 5° from a": 1.4}, "electron_density_of_states_mass_mₑ": 0.85, "effective_density_of_conduction_states_at_300_K_per_cm3": 2e+19, "distance_to_the_next_conduction_band_of_its_spin_eV": 0.12, "hole_mass_mₑ": 1.6, "hole_masses_by_direction_mₑ": {"along b": 1.1, "at 19° from a": 1.6, "at 19° from the normal to the ab plane": 2.8}, "hole_density_of_states_mass_mₑ": 1.7, "effective_density_of_valence_states_at_300_K_per_cm3": 5.4e+19, "distance_to_the_next_valence_band_of_its_spin_eV": 0.03}, "ground_state": {"method": "r²SCAN", "program": "dft", "energy_above_hull_meV_per_atom": 28, "magnetic_order": "antiferromagnetic"}, "notes_on_the_results": {"notes": ["HSE06 puts a band edge in another valley, so the masses may differ from these.", "The gap of these bands, 0.20 eV, is well under HSE06's, 0.81, but HSE06 can overstate the gaps of such compounds, so either may be the nearer.", "The real crystal may be a metal, without these band edges.", "The magnetic cell is twice as large as the crystal's primitive cell. That folds the bands, so the next band can be the same one, brought from another wavevector.", "The remaining notes are on the crystal's structure and ground state.", "Calculated moments can open a gap as narrow as this crystal's in one that is really a metal, as r²SCAN's do in TaSe₂, though a real gap may also be wider."]}, "run_times": {"this_property": ["r²SCAN single point with band energies, 8 runs (40 atoms, 112 k-points, spin-polarised): from 2.1 min (bands at 38 k-points) to 5.1 min (bands at 144 k-points) on 16 vCPUs (AMD EPYC), summing to 36 min.", "BoltzTraP2, band interpolation and Boltzmann transport (40 atoms, 10 bands, 549 irreducible k-points): 6 s on 4 vCPUs (AMD EPYC).", "Together these used 9.5 vCPU-hours."]}}